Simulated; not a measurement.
{"formula": "Pd14Te", "space_group": "P-1", "property": "Bader charges", "method": {"name": "r²SCAN, with Bader's analysis of the density", "program": "our DFT code", "known_error": "In our tests on over 100 crystals, our DFT code's and VASP's mean charges of an element differed by 0.01 e in the median, and by about 0.3 e at most, in perchlorates, where our DFT code's match a calculation with all the electrons."}, "notes": ["Sites are numbered by element in the order of the structure's list, and are given only where an element's atoms differ by 0.05 e or more.", "A Bader charge is not an oxidation state: in a salt it's usually smaller, and in an alloy it also counts how the atoms share the space.", "Our own script averages the atoms' charges, and gives any maximum of the density on a bond between two like atoms of a non-metal or metalloid to those atoms.", "Electrons between the atoms, as in an electride, count as an atom's unless the density has a maximum there.", "The values leave out spin–orbit coupling."], "caution": "The crystal's structure or ground state is in some doubt; see the notes after the results.", "values": {"mean_charges_e": {"Pd": -0.03, "Te": 0.44}, "charges_of_unlike_sites_e": {"Pd1": -0.08, "Pd2": -0.01, "Pd3": 0.01, "Pd4": -0.01, "Pd5": -0.08, "Pd6": -0.09, "Pd7": -0.02, "Pd8": 0.01, "Pd9": 0.0, "Pd10": -0.06, "Pd11": -0.06, "Pd12": 0.0, "Pd13": 0.0, "Pd14": -0.05}, "mean_basin_volumes_Å3": {"Pd": 15.2, "Te": 18.2}}, "structure": {"cell": {"a": 4.822, "b": 7.444, "c": 13.04, "alpha": 81.13, "beta": 90.12, "gamma": 90.8}, "sites": [["Pd", "2i", 0.0829, -0.08, 0.4146], ["Pd", "2i", 0.0755, 0.116, 0.2128], ["Pd", "2i", 0.0825, 0.316, 0.0169], ["Pd", "2i", 0.093, 0.5148, 0.8214], ["Pd", "2i", 0.1017, 0.7134, 0.6225], ["Pd", "2i", 0.2424, 0.5599, 0.4461], ["Pd", "2i", 0.2405, 0.7525, 0.2444], ["Pd", "2i", 0.2471, 0.95, 0.0488], ["Pd", "2i", 0.2577, 0.1492, 0.8533], ["Pd", "2i", 0.2555, 0.3463, 0.6561], ["Pd", "2i", 0.4037, 0.3866, 0.2766], ["Pd", "2i", 0.412, 0.5834, 0.0808], ["Pd", "2i", 0.4215, 0.7846, 0.8849], ["Pd", "2i", 0.4257, 0.9842, 0.6863], ["Te", "2i", 0.384, 0.2182, 0.4767]], "relaxed_in": "r²SCAN", "starting_structure": "a calculated one from the Open Quantum Materials Database"}, "ground_state": {"method": "r²SCAN", "program": "our DFT code", "energy_above_hull_meV_per_atom": 15, "magnetic_order": "ferromagnetic", "kind_of_order_is_decided_in_this_method": false}, "notes_on_the_results": {"notes": ["The remaining notes are on the crystal's structure and ground state.", "The crystal's relaxation moved far from the starting structure.", "The magnetic order is undecided, since the lowest states are too close to rank with confidence. DFT often gives a metal weak moments that the real one lacks, so this one's may not be real."]}, "run_times": {"this_property": ["Our DFT code, r²SCAN single point with Bader charges (30 atoms, 200 k-points, spin-polarised): 7.6 min on 16 vCPUs (AMD EPYC)."]}}